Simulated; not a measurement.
{"formula": "Zr2N2S", "space_group": "P6_3/mmc", "property": "quasiparticle band gap", "method": {"name": "G₀W₀ from r²SCAN, without phonons or spin–orbit coupling, but for the values that name the coupling", "program": "dft", "known_error": "In our tests on nine chalcogenides, nitrides and silicides of early transition metals, G₀W₀ from r²SCAN missed the measured gap by 0.15 eV on average, and was usually too wide."}, "notes": ["For the gap with spin–orbit coupling, each band edge is moved as the coupling moves it in r²SCAN.", "The DFT code gives the quasiparticle levels, and our own scripts extrapolate them in plane waves and k-points and interpolate them onto a denser mesh of k-points."], "values": {"band_gap_eV": 1.5, "gap_type": "indirect", "valence_top_at": "Γ", "conduction_bottom_at": "K", "least_direct_gap_eV": 2.6, "least_direct_gap_at": "K", "numerical_error_eV": 0.08, "quasiparticle_weight_at_valence_top": 0.77, "quasiparticle_weight_at_conduction_bottom": 0.8, "gap_between_the_same_states_in_r²SCAN_eV": 0.9, "gap_between_the_same_states_with_bare_exchange_eV": 7.8, "band_gap_with_spin_orbit_eV": 1.5, "least_direct_gap_with_spin_orbit_eV": 2.59}, "measured": ["Measured on Zr2SN2 (P63/mmc): optical gap 2.9 eV (film, nanostructure, 99 nm, ellipsometry)."], "structure": {"cell": {"a": 3.617, "c": 12.87}, "sites": [["Zr", "4f", "1/3", "2/3", 0.1021], ["N", "4f", "1/3", "2/3", 0.5677], ["S", "2b", 0, 0, 0.25]], "relaxed_in": "r²SCAN", "starting_structure": "a measured one from the Crystallography Open Database"}, "ground_state": {"method": "r²SCAN", "program": "dft", "energy_above_hull_meV_per_atom": 0, "band_gap_eV": 0.9, "magnetic_order": "none"}, "notes_on_the_results": {"notes": ["On 192 k-points, with the screening and the empty bands cut off at 100 eV, G₀W₀'s gap is an unconverged 1.24 eV. Extrapolating the mesh, from 98 and 192 points, changes that by 0.00 eV. Extrapolating the basis, by runs with harder PAW files and cutoffs of up to 260 eV on a coarser mesh, and by a remainder that is fitted to higher cutoffs in small cells, changes it by +0.27 eV. An edge lies between the mesh's points, where the correction is interpolated. The numerical error is about ±0.08 eV, mostly from the basis.", "Spin–orbit coupling changes r²SCAN's gap by under 0.02 eV."]}, "run_times": {"this_property": ["G₀W₀@r²SCAN quasiparticle energies with their ground state, 5 runs (10 atoms): from 8 s (9 k-points, 371 bands, 100 eV screening cutoff) to 44 s (98 k-points, 371 bands, 100 eV screening cutoff) on 4 vCPUs (AMD EPYC), summing to 2.0 min.", "G₀W₀@r²SCAN quasiparticle energies with their ground state (10 atoms, 192 k-points, 371 bands, 100 eV screening cutoff): 20 s on 16 vCPUs (AMD EPYC).", "r²SCAN single point with band energies, 2 runs (10 atoms, 98 k-points): 5 s (bands at 1 k-point) and 10 s (bands at 32 k-points) on 4 vCPUs (AMD EPYC).", "r²SCAN+SOC single point with band energies (10 atoms, 98 k-points, with a search for the band edges over many further k-points): 6 s on 16 vCPUs (AMD EPYC).", "Together these used 16 vCPU-minutes."]}}